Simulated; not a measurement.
{"formula": "Cu4FeGe2S7", "space_group": "C2", "property": "lattice thermal conductivity", "of": {"temperature_K": 600}, "method": {"name": "the phonons' Boltzmann equation with three-phonon, four-phonon and isotope scattering but none by spins, and wave-like tunnelling between branches, on forces from r²SCAN", "program": "The DFT code, phono3py 4.13 and FourPhonon 1.3, with our own scripts for the force constants", "known_error": "In our tests near 300 K, some in PBEsol, crystals that were too anharmonic for this method or had imaginary modes came out at 0.3 to 4 times the measured value."}, "notes": ["The crystal is taken as perfectly ordered, and any mixing of its elements on one kind of site, as in a solid solution, would usually lower the conductivity, and greatly if their masses differ widely.", "An element's sites are numbered in the order in which the structure lists them.", "Wavevectors q are in the reciprocal axes of the conventional cell.", "The remaining notes are on the crystal's structure and ground state.", "r²SCAN can choose the wrong magnetic order, or give one to a crystal that really has none."], "caution": "Some of these results are doubtful; see the notes after them.", "values": {"conductivity_W_per_m_K": null}, "structure": {"cell": {"a": 11.708, "b": 5.315, "c": 8.343, "beta": 98.55}, "sites": [["Cu", "4c", 0.1422, 0, 0.4335], ["Cu", "4c", 0.2118, 0.5029, 0.1429], ["Fe", "2a", 0, 0.0105, 0], ["Ge", "4c", 0.0754, 0.5195, 0.7167], ["S", "2b", 0, 0.2617, 0.5], ["S", "4c", 0.0705, 0.7556, 0.2168], ["S", "4c", 0.1445, 0.2593, 0.9229], ["S", "4c", 0.2171, 0.7508, 0.6444]], "relaxed_in": "r²SCAN", "starting_structure": "a calculated one from the Open Quantum Materials Database"}, "ground_state": {"method": "r²SCAN", "program": "dft", "energy_above_hull_meV_per_atom": 0, "magnetic_order": "antiferromagnetic"}, "notes_on_the_results": {"notes": ["The conductivity isn't settled, since in displacements as large as thermal motion's at 600 K the cubic forces are 30.2% of the harmonic ones, and we trust force constants of the lattice at rest only up to 30%. Its phonons' widths are on average 6.6% of their frequencies. The fitted force constants give no imaginary phonon.", "The solution itself came to 3.25 W/(m K), as a mean over directions. That and the figures below may be far off, and count as no values. In our tests, crystals that were too anharmonic mostly came out at 0.4 to 0.9 times their measured conductivities, but CuI at 4 times. The force constants were fitted to the forces in 70 randomly displaced supercells, with Born charges found by perturbation theory with PBEsol+U, on the crystal as relaxed in that, with a U of 3.5 eV on Fe.", "By direction, the solution came to 3.38 W/(m K) along a, 3.16 along b and 3.24 along c, and its principal values are 3.15, 3.16 and 3.43. The lowest lies 26° from the normal to a and b.", "The forces are those of the antiferromagnetic state that was calculated, at 0 K. Its spins then have less symmetry than the crystal, so the fit averages the force constants over their domains, and misses the harmonic forces by 0.8%. Heat that the spins carry is left out, and so is their scattering of phonons. That scattering would lower the lattice's part, above all where the spins are disordered. In our test at 300 K, MnF₂, MnO and MnTe, and NiO and Fe₂O₃ with a U, came out at 0.7 to 1.4 times their measured conductivities, but Cr₂O₃ at 3.4 times.", "The heat capacity is 2.20 MJ/(m³ K). In displacements as large as classical thermal motion's, the cubic forces are 30% of the harmonic ones. The strongest bonds set that figure, which says little of a loosely held atom. Over all the modes, most of which carry little heat, the phonons' widths are on average 6.6% of their frequencies. Four-phonon collisions make 21% of the scattering of those that carry the heat.", "Half of the heat is carried by phonons below 37 cm⁻¹, and nine tenths below 62, in a spectrum that reaches 397 and whose widest gap runs from 188 to 251. Half is carried by free paths of over 70 nm, in modes that hold 0.30% of the heat capacity. Half is carried by phonons that are faster than 2.9 km/s, and half by those that live longer than 24 ps. These medians follow whichever modes still carry the heat, so more scattering can raise them.", "By frequency, 11% of the heat is carried below 20 cm⁻¹, and from there, in steps of 10 cm⁻¹, the shares are 21, 28, 15, 13, 6 and 2%, with 4% above 80. By branch, counted from the lowest at each wavevector, the first 6 carry 41, 31, 21, 2, 0 and 0%, and the other 36 together 4%.", "These are the 8 modes with the largest shares of the heat on this mesh of 630 wavevectors, each with its number of equivalent wavevectors, its frequency, speed and lifetime, and their joint share: branch 1 at q = (0, 0, 1/7), ×2, 15 cm⁻¹, 3.1 km/s, 130 ps, 3.6%; branch 3 at q = (1/5, 0, 0), ×2, 30 cm⁻¹, 5.2 km/s, 44 ps, 3.5%; branch 1 at q = (1/5, 0, 0), ×2, 17 cm⁻¹, 3.4 km/s, 98 ps, 3.3%; branch 3 at q = (0, 0, 1/7), ×2, 31 cm⁻¹, 5.3 km/s, 37 ps, 3.0%; branch 2 at q = (1/5, 0, 0), ×2, 19 cm⁻¹, 3.3 km/s, 88 ps, 2.7%; branch 3 at q = (0, 1/9, 0), ×2, 35 cm⁻¹, 4.9 km/s, 30 ps, 2.7%; branch 1 at q = (0, 1/9, 0), ×2, 22 cm⁻¹, 3.1 km/s, 70 ps, 2.5%; branch 2 at q = (0, 1/9, 1/7), ×4, 28 cm⁻¹, 3.2 km/s, 37 ps, 2.2%. The modes nearest Γ also stand for the longer waves that the mesh misses, so their shares, and those of the lowest frequencies, depend on the mesh. The four-phonon rates are sampled at random, so the lifetime and share of a mode that is scattered mostly that way can be far off.", "It would be 26% higher without four-phonon scattering, the same with one isotope of each element, and the same by relaxation times, which treat every collision as resisting the flow. Tunnelling between modes gives 8% of it, or 0.27 W/(m K), which is left out of the shares of the heat above. Our own correction for the longest sound waves, which phono3py's mesh samples poorly, gives 18% of the conductivity. In grains of 100 nm, whose walls scatter every phonon, it is 1.87 W/(m K), or 58% as much. Of the heat in those grains, tunnelling aside, half is carried below 46 cm⁻¹ and nine tenths below 71, and the lowest three branches carry 88%. Tunnelling isn't calculated again for the mean values without four-phonon scattering, with one isotope of each element and in grains, but is held at 0.27 W/(m K).", "By the fitted force constants, the lowest optical mode at Γ is 74 cm⁻¹, moving the atoms mostly along a, with 62% of its kinetic energy on Cu (53% on Cu2), 19% on S and 16% on Ge; and the lowest mode of the waves that double the cell, at q = (0, 0, 1/2), is 45 cm⁻¹, moving the atoms mostly along a, with 52% of its kinetic energy on Cu (38% on Cu1 and 13% on Cu2), 27% on S (11% on S4) and 21% on Ge.", "At 600 K its phonons are strongly damped. Heat then also shifts their frequencies, which is left out, and can change the value by a third or more. This cell is nearly made up of copies of a smaller one, whose branches it folds together, so tunnelling's share isn't settled. In our test, on structures that a learned potential relaxed and with its forces, practically pure MgO, Si and AlN in cells of 16 to 64 atoms got 11 to 25% less conductivity than in their own cells, and up to 22% of it counted as tunnelling, against under 1%.", "A separate calculation of its harmonic spectrum, by frozen waves, found no imaginary mode at its own wavevectors.", "The remaining notes are on the crystal's structure and ground state.", "Without a U, the gap in r²SCAN of a compound with moments on an open d shell can be several times too narrow."]}, "run_times": {"this_property": ["Drawing of randomly displaced supercells: 3 s on 4 vCPUs (Intel Xeon).", "r²SCAN single point, 74 runs (spin-polarised): from 38 s (84 atoms, 4 k-points) to 4.8 min (140 atoms, 9 k-points) on 16 vCPUs, summing to 2.3 h.", "PBEsol+U single point, 4 runs (28 atoms, spin-polarised): from 15 s (18 k-points) to 56 s (90 k-points) on 16 vCPUs (AMD EPYC), summing to 2.4 min.", "PBEsol+U search for the lowest filling of the orbitals (28 atoms, 6 k-points, spin-polarised, light settings): 40 s on 4 vCPUs (AMD EPYC).", "PBEsol+U relaxation (28 atoms, 40 k-points, spin-polarised, 6 steps): 95 s on 16 vCPUs (AMD EPYC).", "PBEsol+U single point with band energies, 2 runs (28 atoms, 90 k-points, spin-polarised): 92 s (bands at 22 k-points) and 3.1 min (bands at 169 k-points) on 16 vCPUs.", "PBEsol+U DFPT permittivity and Born charges with their ground state (28 atoms, 90 k-points, spin-polarised): 72 min on 32 vCPUs (Intel Xeon).", "phono3py and FourPhonon, phonon Boltzmann transport with three-phonon scattering and randomly sampled four-phonon processes, after a fit of force constants to given forces (14 atoms, 630 three-phonon q-points): 10 min on 16 vCPUs (AMD EPYC).", "Together these used 80 vCPU-hours."]}}